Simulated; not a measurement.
{"material": "LaScO₃/BaHf₀.₇₅Ge₀.₂₅O₃ on BaHf₀.₇₅Ge₀.₂₅O₃(001)", "family": "junctions of perovskite oxides", "design": {"substrate": "BaHf0.75Ge0.25O3", "face": "001", "first": "LaScO3", "second": "BaHf0.75Ge0.25O3"}, "junction": "LaScO₃/BaHf₀.₇₅Ge₀.₂₅O₃ on BaHf₀.₇₅Ge₀.₂₅O₃(001)", "structure": "perovskite", "substrate": "BaHf₀.₇₅Ge₀.₂₅O₃", "face": "(001)", "method": {"program": "dft", "version": "0.2.0 for most permittivities and relaxations of superlattices", "settings": "PAW at 520 eV. Each layer is relaxed in r²SCAN as a strained bulk crystal. Its band edges are those of a dielectric-dependent hybrid, which is PBE0 with its share of exact exchange set once to the inverse of the layer's electronic permittivity in r²SCAN. r²SCAN adds the shifts from a finer k-mesh and from spin–orbit coupling. The potentials at the atoms of an r²SCAN superlattice line up the two layers, whose middles are held while the interfaces relax, and the barriers are the mean of its two interfaces'."}, "check_against_measurements": {"summary": "The barrier for holes was compared with five measured junctions (Schafranek et al., 2011; Treske et al., 2015; Baniecki et al., 2017; Kim et al., 2019; Hoffmann et al., 2026), which are too few for a verdict. Two of the five are photoemission values that their authors think 0.3 and 0.4 eV too small, and two more junctions were left out since laboratories disagree. Its mean error was 0.58 eV in a value, more than the measured values' mean size of 0.34 eV, and 0.43 eV in a change between two junctions, which beats predicting no change (0.73 eV) only through one of the five. Two barriers calculated as 1.1 eV were measured as 0.16 and 0.30 eV, and one calculated as −0.54 eV as 0.15 eV. HSE06, which hadn't been chosen beforehand, did better on the same five, with 0.37 eV in a value and 0.16 eV in a change. The barrier for electrons did worse than predicting no change, with a mean error of 1.2 eV on six junctions, whose values were derived from valence offsets and gaps, or from tunnelling fits that their authors call underestimates (Kim et al., 2017 and 2019; Cho et al., 2021). Alloys and the gaps are unchecked.", "properties": {"barrier for holes": {"bar": "missed, with too few cases, an error in a change of 0.43 eV, against a bar of 0.35 and 0.73 for predicting no change, and an error in a value of 0.58 eV, against a bar of 0.17", "least_change_taken_as_resolved": "0.75 eV"}}, "failed": {"barrier for electrons": "an error in a change of 0.83 eV, against a bar of 0.13 and 0.27 for predicting no change"}}, "warnings": "An alloy is one small ordered cell, the interfaces are undoped, and the atoms don't vibrate. Whether a layer could be grown, or would relax its strain, separate or take another structure, is untested. Each bulk layer keeps a centre of inversion, so a ferroelectric is calculated unpolarised. The superlattice's free planes can polarise. In five junctions with a titanate, barring their moves in the plane changed the r²SCAN line-up by up to 0.05 eV. Relaxed in the DFT code's r²SCAN, eleven alloys' lattice constants lay from 0.1% below to 0.8% above the interpolated ones, so an alloy's strains can be out by that much. Two B cations in equal amounts are in rock-salt order, whose gap may be far from a random alloy's. The layers share an AO plane at one interface and a BO₂ plane at the other, and the barriers are the mean of the two. Those planes leave no charge even where the cations' valences differ, so any electron gas is left out.", "definitions": "The barrier for electrons is the second layer's conduction edge less the first's, and that for holes is the first's valence edge less the second's. Of the four methods, the last is the result, and the only one that the check against measurements speaks of. The substrate only sets the lattice in the plane. Strain is positive under tension, against a lattice that in an alloy is interpolated linearly between calculated ones.", "barriers_from_the_first_layer_into_the_second_eV": {"r²SCAN": {"electrons": -0.257, "holes": 0.157}, "HSE06": {"electrons": -0.591, "holes": 0.227}, "dielectric-dependent hybrid": {"electrons": -0.536, "holes": 0.293}, "that hybrid with spin–orbit coupling": {"electrons": -0.545, "holes": 0.308}}, "calculated_alignment": "staggered (type II)", "layers": [{"material": "LaScO₃", "is_an_ordered_model_of_an_alloy": false, "strains_along_the_cell_vectors_in_the_plane_percent": [1.45, 1.45], "principal_strains_in_the_plane_percent": [1.45, 1.45], "strain_along_the_growth_percent": -1.24, "mean_bonds_A": {"Sc–O": 2.119}, "mean_B_O_B_angles_degrees": {"in the plane": 149.7, "across the plane": 145.7}, "electronic_permittivity_r2scan": 4.63, "share_of_exact_exchange": 0.216, "orbitals_of_the_edges_r2scan": {"valence": {"O 2p": 0.976, "La 5p": 0.006, "La 5d": 0.01}, "conduction": {"O 2p": 0.02, "Sc 3d": 0.629, "La 5d": 0.095, "La 4f": 0.255}}, "gap_eV": {"r²SCAN": 4.369, "HSE06": 5.699, "dielectric-dependent hybrid": 6.097, "that hybrid with spin–orbit coupling": 6.085}, "structure_before_relaxing_A": {"symbols": ["O", "O", "O", "O", "O", "O", "O", "O", "O", "O", "O", "O", "Sc", "Sc", "Sc", "Sc", "La", "La", "La", "La"], "cell": [[5.816, 0.0, 0.0], [0.0, 5.816, 0.0], [0.0, 0.0, 8.037384]], "positions": [[1.3086, 1.5994, -0.200952], [4.2166, 1.3086, 0.200952], [1.5994, 4.5074, -0.200952], [4.5074, 4.2166, 0.200952], [0.290775, 0.0, 2.009346], [2.617225, 2.908, 2.009346], [1.3086, 1.5994, 4.219643], [4.2166, 1.3086, 3.81774], [1.5994, 4.5074, 4.219643], [4.5074, 4.2166, 3.81774], [-0.290775, 0.0, 6.028038], [3.198775, 2.908, 6.028038], [0.0, 0.0, 0.0], [2.908, 2.908, 0.0], [0.0, 0.0, 4.018692], [2.908, 2.908, 4.018692], [2.908, 0.0, 2.009346], [0.0, 2.908, 2.009346], [2.908, 0.0, 6.028038], [0.0, 2.908, 6.028038]]}, "structure_after_relaxing_A": {"symbols": ["O", "O", "O", "O", "O", "O", "O", "O", "O", "O", "O", "O", "Sc", "Sc", "Sc", "Sc", "La", "La", "La", "La"], "cell": [[5.816, 0.0, 0.0], [0.0, 5.816, 0.0], [0.0, 0.0, 8.006531]], "positions": [[1.198938, 1.719151, 7.588126], [4.106938, 1.188849, 0.418405], [1.709062, 4.627151, 7.588126], [4.617062, 4.096849, 0.418405], [0.585707, 0.196175, 2.001633], [2.322293, 3.104175, 2.001633], [1.198938, 1.719151, 4.421671], [4.106938, 1.188849, 3.58486], [1.709062, 4.627151, 4.421671], [4.617062, 4.096849, 3.58486], [5.230293, -0.196175, 6.004898], [3.493707, 2.711825, 6.004898], [0.0, -0.0, -0.0], [2.908, 2.908, -0.0], [0.0, -0.0, 4.003266], [2.908, 2.908, 4.003266], [2.956717, -0.242867, 2.001633], [-0.048717, 2.665133, 2.001633], [2.859283, 0.242867, 6.004898], [0.048717, 3.150867, 6.004898]]}}, {"material": "BaHf₀.₇₅Ge₀.₂₅O₃", "is_an_ordered_model_of_an_alloy": true, "strains_along_the_cell_vectors_in_the_plane_percent": [0.0, 0.0], "principal_strains_in_the_plane_percent": [0.0, 0.0], "strain_along_the_growth_percent": -0.13, "mean_bonds_A": {"Hf–O": 2.084, "Ge–O": 1.969}, "mean_B_O_B_angles_degrees": {"in the plane": 180.0, "across the plane": 180.0}, "electronic_permittivity_r2scan": 4.38, "share_of_exact_exchange": 0.228, "orbitals_of_the_edges_r2scan": {"valence": {"O 2p": 0.998}, "conduction": {"O 2s": 0.193, "O 2p": 0.172, "Hf 6s": 0.102, "Hf 5d": 0.122, "Ge 4s": 0.368, "Ba 5s": 0.01, "Ba 6s": 0.031}}, "gap_eV": {"r²SCAN": 4.268, "HSE06": 5.335, "dielectric-dependent hybrid": 5.854, "that hybrid with spin–orbit coupling": 5.848}, "structure_before_relaxing_A": {"symbols": ["O", "O", "O", "O", "O", "O", "O", "O", "O", "O", "O", "O", "Hf", "Hf", "Hf", "Ge", "Ba", "Ba", "Ba", "Ba"], "cell": [[5.816, 0.0, 0.0], [0.0, 5.816, 0.0], [0.0, 0.0, 8.225]], "positions": [[1.3086, 1.5994, -0.205627], [4.2166, 1.3086, 0.205627], [1.5994, 4.5074, -0.205627], [4.5074, 4.2166, 0.205627], [0.290798, 0.0, 2.05625], [2.617202, 2.908, 2.05625], [1.3086, 1.5994, 4.318127], [4.2166, 1.3086, 3.906873], [1.5994, 4.5074, 4.318127], [4.5074, 4.2166, 3.906873], [-0.290798, 0.0, 6.16875], [3.198798, 2.908, 6.16875], [0.0, 0.0, 0.0], [2.908, 2.908, 0.0], [0.0, 0.0, 4.1125], [2.908, 2.908, 4.1125], [2.908, 0.0, 2.05625], [0.0, 2.908, 2.05625], [2.908, 0.0, 6.16875], [0.0, 2.908, 6.16875]]}, "structure_after_relaxing_A": {"symbols": ["O", "O", "O", "O", "O", "O", "O", "O", "O", "O", "O", "O", "Hf", "Hf", "Hf", "Ge", "Ba", "Ba", "Ba", "Ba"], "cell": [[5.816, 0.0, 0.0], [0.0, 5.816, 0.0], [0.000185, -3e-05, 8.214088]], "positions": [[1.45686, 1.45822, 8.214369], [4.357708, 1.456646, -0.000153], [1.458477, 4.359324, 8.214241], [4.359326, 4.357751, -0.000281], [-0.000468, 0.000182, 2.068685], [2.908569, 2.908399, 2.160634], [1.507496, 1.5079, 4.10662], [4.308219, 1.507428, 4.107358], [1.507966, 4.308543, 4.106731], [4.308689, 4.30807, 4.107468], [5.816653, -0.000212, 6.145403], [2.907616, 2.907571, 6.053455], [0.0, -0.0, 0.0], [2.908, 2.908, 0.0], [9.3e-05, -1.5e-05, 4.107044], [2.908093, 2.907985, 4.107044], [2.908135, -0.00027, 2.099953], [7e-06, 2.907819, 2.099922], [2.908051, 0.00024, 6.114135], [0.000178, 2.908151, 6.114167]]}}], "superlattice": {"thicknesses_A": {"BaHf₀.₇₅Ge₀.₂₅O₃": 22.6, "LaScO₃": 26.0}, "atoms_held": [1, 3, 6, 8, 11, 14, 17, 20, 23, 26, 29, 31, 34, 36, 39, 42, 45, 48, 51, 53, 56, 59, 63, 66, 70, 73, 76, 79, 82, 85, 89, 92, 95, 98, 102, 105, 108, 111, 115, 118], "structure_before_relaxing_A": {"symbols": ["O", "O", "O", "O", "O", "O", "O", "O", "O", "O", "O", "O", "O", "O", "O", "O", "O", "O", "O", "O", "O", "O", "O", "O", "O", "O", "O", "O", "O", "O", "O", "O", "O", "Hf", "Hf", "Hf", "Hf", "Hf", "Hf", "Hf", "Hf", "Ge", "Ge", "Ge", "Ba", "Ba", "Ba", "Ba", "Ba", "Ba", "Ba", "Ba", "Ba", "Ba", "Ba", "O", "O", "O", "O", "O", "O", "O", "O", "O", "O", "O", "O", "O", "O", "O", "O", "O", "O", "O", "O", "O", "O", "O", "O", "O", "O", "O", "O", "O", "O", "O", "O", "O", "O", "O", "O", "O", "O", "O", "Sc", "Sc", "Sc", "Sc", "Sc", "Sc", "Sc", "Sc", "Sc", "Sc", "Sc", "Sc", "Sc", "La", "La", "La", "La", "La", "La", "La", "La", "La", "La", "La", "La", "La"], "cell": [[5.816, 0.0, 0.0], [0.0, 5.816, 0.0], [0.000509, -8.2e-05, 48.609968]], "positions": [[1.456675, 1.45825, 0.000281], [1.45686, 1.45822, 8.214369], [1.457045, 1.45819, 16.428457], [4.357893, 1.456616, 8.213935], [4.358078, 1.456586, 16.428023], [1.458292, 4.359354, 0.000153], [1.458477, 4.359324, 8.214241], [1.458662, 4.359294, 16.428329], [4.359511, 4.357721, 8.213807], [4.359696, 4.357691, 16.427895], [5.815532, 0.000182, 2.068685], [5.815717, 0.000152, 10.282773], [5.815902, 0.000122, 18.496861], [2.908569, 2.908399, 2.160634], [2.908754, 2.908369, 10.374722], [2.908939, 2.908339, 18.58881], [1.507496, 1.5079, 4.10662], [1.507681, 1.50787, 12.320708], [1.507866, 1.50784, 20.534796], [4.308219, 1.507428, 4.107358], [4.308404, 1.507398, 12.321446], [4.308589, 1.507368, 20.535534], [1.507966, 4.308543, 4.106731], [1.508151, 4.308513, 12.320819], [1.508336, 4.308483, 20.534907], [4.308689, 4.30807, 4.107468], [4.308874, 4.30804, 12.321556], [4.309059, 4.30801, 20.535644], [0.000653, 5.815788, 6.145403], [0.000838, 5.815758, 14.359491], [2.907616, 2.907571, 6.053455], [2.907801, 2.907541, 14.267543], [2.907986, 2.907511, 22.481631], [-0.0, -0.0, -0.0], [0.000185, 5.81597, 8.214088], [0.00037, 5.81594, 16.428176], [2.908185, 2.90797, 8.214088], [2.90837, 2.90794, 16.428176], [9.3e-05, 5.815985, 4.107044], [0.000278, 5.815955, 12.321132], [0.000463, 5.815925, 20.53522], [2.908093, 2.907985, 4.107044], [2.908278, 2.907955, 12.321132], [2.908463, 2.907925, 20.53522], [2.908135, 5.81573, 2.099953], [2.90832, 5.8157, 10.314041], [2.908505, 5.81567, 18.528129], [5.816007, 2.907819, 2.099922], [0.000192, 2.907789, 10.31401], [0.000377, 2.907759, 18.528098], [2.908051, 0.00024, 6.114135], [2.908236, 0.00021, 14.328223], [0.000178, 2.908151, 6.114167], [0.000363, 2.908121, 14.328255], [0.000548, 2.908091, 22.542343], [1.199447, 1.719068, 24.17197], [1.199447, 1.719068, 32.178501], [1.199447, 1.719068, 40.185032], [4.107447, 1.188767, 25.00878], [4.107447, 1.188767, 33.015311], [4.107447, 1.188767, 41.021842], [4.106938, 1.188849, 0.418405], [1.709571, 4.627068, 24.17197], [1.709571, 4.627068, 32.178501], [1.709571, 4.627068, 40.185032], [4.617571, 4.096766, 25.00878], [4.617571, 4.096766, 33.015311], [4.617571, 4.096766, 41.021842], [4.617062, 4.096849, 0.418405], [0.586216, 0.196092, 26.592008], [0.586216, 0.196092, 34.598539], [0.586216, 0.196092, 42.60507], [2.322802, 3.104092, 26.592008], [2.322802, 3.104092, 34.598539], [2.322802, 3.104092, 42.60507], [1.199447, 1.719068, 29.012046], [1.199447, 1.719068, 37.018577], [1.199447, 1.719068, 45.025108], [4.107447, 1.188767, 28.175235], [4.107447, 1.188767, 36.181766], [4.107447, 1.188767, 44.188297], [1.709571, 4.627068, 29.012046], [1.709571, 4.627068, 37.018577], [1.709571, 4.627068, 45.025108], [4.617571, 4.096766, 28.175235], [4.617571, 4.096766, 36.181766], [4.617571, 4.096766, 44.188297], [5.230802, 5.619742, 22.588742], [5.230802, 5.619742, 30.595273], [5.230802, 5.619742, 38.601804], [5.230802, 5.619742, 46.608335], [3.494216, 2.711742, 30.595273], [3.494216, 2.711742, 38.601804], [3.494216, 2.711742, 46.608335], [0.000509, 5.815918, 24.590375], [0.000509, 5.815918, 32.596906], [0.000509, 5.815918, 40.603437], [2.908509, 2.907918, 24.590375], [2.908509, 2.907918, 32.596906], [2.908509, 2.907918, 40.603437], [2.908, 2.908, -0.0], [0.000509, 5.815918, 28.593641], [0.000509, 5.815917, 36.600172], [0.000509, 5.815917, 44.606703], [2.908509, 2.907918, 28.593641], [2.908509, 2.907918, 36.600172], [2.908509, 2.907918, 44.606703], [2.957226, 5.57305, 26.592008], [2.957226, 5.57305, 34.598539], [2.957226, 5.573051, 42.60507], [5.767792, 2.66505, 26.592008], [5.767792, 2.66505, 34.598539], [5.767792, 2.66505, 42.60507], [2.859792, 0.242784, 22.588742], [2.859792, 0.242784, 30.595273], [2.859792, 0.242784, 38.601804], [2.859792, 0.242784, 46.608335], [0.049226, 3.150784, 30.595273], [0.049226, 3.150784, 38.601804], [0.049226, 3.150784, 46.608335]]}, "structure_after_relaxing_A": {"symbols": ["O", "O", "O", "O", "O", "O", "O", "O", "O", "O", "O", "O", "O", "O", "O", "O", "O", "O", "O", "O", "O", "O", "O", "O", "O", "O", "O", "O", "O", "O", "O", "O", "O", "Hf", "Hf", "Hf", "Hf", "Hf", "Hf", "Hf", "Hf", "Ge", "Ge", "Ge", "Ba", "Ba", "Ba", "Ba", "Ba", "Ba", "Ba", "Ba", "Ba", "Ba", "Ba", "O", "O", "O", "O", "O", "O", "O", "O", "O", "O", "O", "O", "O", "O", "O", "O", "O", "O", "O", "O", "O", "O", "O", "O", "O", "O", "O", "O", "O", "O", "O", "O", "O", "O", "O", "O", "O", "O", "O", "Sc", "Sc", "Sc", "Sc", "Sc", "Sc", "Sc", "Sc", "Sc", "Sc", "Sc", "Sc", "Sc", "La", "La", "La", "La", "La", "La", "La", "La", "La", "La", "La", "La", "La"], "cell": [[5.816, 0.0, 0.0], [0.0, 5.816, 0.0], [0.000509, -8.2e-05, 48.609968]], "positions": [[1.261085, 1.628957, -0.36853], [1.45686, 1.45822, 8.214369], [1.449768, 1.46107, 16.416824], [4.357893, 1.456616, 8.213935], [4.353066, 1.45356, 16.464359], [1.613184, 4.56254, -0.363788], [1.458477, 4.359324, 8.214241], [1.458482, 4.357526, 16.40348], [4.359511, 4.357721, 8.213807], [4.360275, 4.349063, 16.456607], [5.964185, 0.013769, 2.04862], [5.815717, 0.000152, 10.282773], [5.875099, -0.024411, 18.505733], [2.806765, 2.911821, 2.213876], [2.908754, 2.908369, 10.374722], [2.816325, 2.911138, 18.609832], [1.511387, 1.484613, 4.16682], [1.507681, 1.50787, 12.320708], [1.534486, 1.43299, 20.663827], [4.318962, 1.499284, 4.084535], [4.308404, 1.507398, 12.321446], [4.322251, 1.48993, 20.426881], [1.485063, 4.296955, 4.165856], [1.508151, 4.308513, 12.320819], [1.541875, 4.334654, 20.676794], [4.308922, 4.31855, 4.084993], [4.308874, 4.30804, 12.321556], [4.286351, 4.319749, 20.462186], [-0.018436, 5.815416, 6.150659], [0.000838, 5.815758, 14.359491], [2.931507, 2.904978, 6.055847], [2.907801, 2.907541, 14.267543], [3.093664, 2.773732, 22.397762], [-0.045879, 0.032593, -0.010327], [0.000185, 5.81597, 8.214088], [0.002622, 5.812165, 16.436411], [2.908185, 2.90797, 8.214088], [2.90024, 2.906994, 16.423473], [0.011809, 5.80897, 4.115677], [0.000278, 5.815955, 12.321132], [-0.00299, 5.818877, 20.558065], [2.8838, 2.899008, 4.109131], [2.908278, 2.907955, 12.321132], [2.958608, 2.937669, 20.53831], [2.915217, 5.79706, 2.139966], [2.90832, 5.8157, 10.314041], [2.90728, 5.817374, 18.537772], [5.798282, 2.893448, 2.140957], [0.000192, 2.907789, 10.31401], [0.006401, 2.903937, 18.531997], [2.913525, -0.003186, 6.118493], [2.908236, 0.00021, 14.328223], [-0.007384, 2.904036, 6.118668], [0.000363, 2.908121, 14.328255], [0.031586, 2.960958, 22.560551], [1.31647, 1.643185, 24.355522], [1.199447, 1.719068, 32.178501], [1.201503, 1.719993, 40.183437], [4.158612, 1.208739, 24.84065], [4.107447, 1.188767, 33.015311], [4.112525, 1.198529, 41.027857], [4.143013, 1.229334, 0.131747], [1.851586, 4.711712, 24.207175], [1.709571, 4.627068, 32.178501], [1.705388, 4.627516, 40.182651], [4.645305, 4.108493, 24.966021], [4.617571, 4.096766, 33.015311], [4.610377, 4.107469, 41.029805], [4.595458, 4.148408, 0.133897], [0.575327, 0.15244, 26.601634], [0.586216, 0.196092, 34.598539], [0.588132, 0.202271, 42.594877], [2.358587, 3.140413, 26.566854], [2.322802, 3.104092, 34.598539], [2.318169, 3.110605, 42.600672], [1.208089, 1.727405, 28.985879], [1.199447, 1.719068, 37.018577], [1.177342, 1.735427, 45.016383], [4.121947, 1.20328, 28.123069], [4.107447, 1.188767, 36.181766], [4.091068, 1.176476, 44.210157], [1.713844, 4.625527, 29.01983], [1.709571, 4.627068, 37.018577], [1.728563, 4.654713, 45.007407], [4.636743, 4.093573, 28.169132], [4.617571, 4.096766, 36.181766], [4.636363, 4.081146, 44.214041], [5.425245, 5.804901, 22.554549], [5.229198, 5.627266, 30.591749], [5.230802, 5.619742, 38.601804], [5.295663, 5.6642, 46.576364], [3.499642, 2.707668, 30.586579], [3.494216, 2.711742, 38.601804], [3.420527, 2.742536, 46.594777], [0.088267, 5.788002, 24.602395], [0.000509, 5.815918, 32.596906], [-0.000203, 5.820169, 40.596707], [2.899151, 2.917887, 24.567146], [2.908509, 2.907918, 32.596906], [2.906624, 2.911979, 40.601131], [2.952287, 2.947088, 0.039119], [0.003443, 5.814369, 28.586005], [0.000509, 5.815917, 36.600172], [0.019551, 5.814328, 44.579229], [2.926907, 2.925882, 28.577557], [2.908509, 2.907918, 36.600172], [2.887519, 2.917599, 44.606402], [2.97631, 5.604326, 26.515946], [2.957226, 5.57305, 34.598539], [2.959495, 5.576828, 42.605789], [5.797244, 2.66612, 26.572102], [5.767792, 2.66505, 34.598539], [5.764182, 2.668946, 42.604129], [2.965164, 0.209046, 22.589475], [2.857167, 0.246268, 30.585325], [2.859792, 0.242784, 38.601804], [2.875257, 0.259307, 46.615414], [0.058587, 3.153059, 30.580279], [0.049226, 3.150784, 38.601804], [-0.001753, 3.126768, 46.615693]]}}, "run_times": ["r²SCAN relaxation of a strained layer in the DFT code, 4 runs (20 atoms): 32 to 51 s each on 16 vCPUs (AMD EPYC).", "r²SCAN bands and permittivity of a strained layer in the DFT code, 2 runs (20 atoms): 95 to 158 s each on 16 vCPUs (AMD EPYC).", "r²SCAN, HSE06, dielectric-dependent hybrid and spin–orbit levels of a strained layer in the DFT code, 2 runs (20 atoms): 189 to 276 s each on 16 vCPUs (AMD EPYC).", "r²SCAN relaxation of the superlattice (120 atoms): 380 s on 16 vCPUs (AMD EPYC)."]}